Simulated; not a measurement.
{"formula": "AlSb", "crystal": "AlSb", "space_group": "F-43m", "property": "how much a point defect lowers the lattice thermal conductivity", "of": {"defect": "Na on Al's site", "site": "4a (0, 0, 0)", "charge": -2, "unpaired_electrons": 0, "guest's_distance_from_that_site_in_r²SCAN_Å": 0.03, "masses_amu": {"Na": 23.0, "Al": 27.0}, "1e20_per_cm3_as_percent_of_the_atoms": 0.3}, "series": ["Defects on Al's site in AlSb, at a charge of −2, as scatterers of heat", "Na on Al's site in AlSb, at each charge, as a scatterer of heat", "Na on Al's site in different crystals, at a charge of −2, as a scatterer of heat"], "method": {"programs": "VASP 6.6.1 for the forces, phono3py 4.13 for three-phonon scattering and the Boltzmann equation, FourPhonon 1.3 for four-phonon scattering, and our own scripts for the sum over the three lowest branches, isotope scattering (by Tamura's formula), relaxations, force constants and T-matrix", "steps": ["The defect's spin and starting structure were taken from a separate search of ours in VASP, among several structures. By that search's energies in r²SCAN+rVV10, set against HSE06's band edges, this is its stable charge for Fermi levels from 0.9 to 1.76 eV above the valence-band top, in a gap of 1.76 eV.", "It was relaxed in r²SCAN in supercells of 64 and 216 sites, and from r²SCAN's structure in HSE06 and in PBEsol in 64, each at that method's own lattice constants, in a uniform background charge. Since one k-point can distort a defect in the small supercell, r²SCAN relaxed it there with 4 symmetric ones, and the force that one alone then leaves was taken out of the other two methods' relaxations. Its distances and stretching constants are given for the large supercell in r²SCAN, and for the small one in the other two.", "In each of those, force constants were calculated for the guest and its first neighbours, and for any far-moved or spin-bearing atoms and their neighbours, by moves of ±0.02 Å, with symmetry used for equivalent atoms. In r²SCAN's small supercell that was done for the nearest 17 atoms, out to about the second neighbours, and every method takes the outer ones' part from there. HSE06 and PBEsol take the change from the small supercell to the large one from r²SCAN. Further out, to about 12 Å, the change in the force constants comes from the defect's strain and the pure crystal's third-order constants.", "Each phonon's rate of scattering is the T-matrix's, which holds to all orders for one defect in an endless crystal (after Mingo and others, 2010). It's averaged over the defect's orientations, multiplied by the concentration, and added to the phonon's other rates. A rate that is given for a frequency is a weighted mean over the phonons within about 12% of it, each scaled to it as the fourth power (or within about 20% and as the square, for the pure crystal's). So near a sharp resonance it can be far from the rate at that very frequency. Mass and bonds interfere, so their separate parts don't add up to the whole. A resonance here is a frequency at which one scattering channel's phase shift rises through an odd multiple of π/2, where that channel scatters as strongly as it can. It may be sharp or very broad, and is counted only if the shift goes on by at least 0.1π before it falls back. The shifts are found with the crystal's spectrum smoothed over about 0.2% of its highest frequency, so a resonance that needs a sharper feature of that spectrum, such as a flat band's edge, isn't counted. In 200 tests on coarser grids of frequencies and wavevectors, 96% gave the same result within 3%. In the others the lowest resonance moved by up to 60%, or was found on only one grid.", "The pure crystal was relaxed in each method, at 0 K and with no thermal expansion. HSE06's was relaxed in r²SCAN with the hybrid's change in the forces and stress added, as found in a supercell of 64 atoms.", "Its harmonic force constants come from moving each atom by ±0.02 Å, in r²SCAN in a supercell of 216 atoms. HSE06's and PBEsol's are those, plus the method's own difference from r²SCAN in 64 atoms. Each supercell has one k-point, away from Γ, and a cutoff of 420 eV. The dipoles' long-range part has VASP's Born charges in PBEsol, and the electronic permittivity in r²SCAN from our DFT code. It's multiplied by 1.05 in HSE06 and 0.91 in PBEsol, as fitted to their distant force constants.", "Its third- and fourth-order constants were fitted to the forces in small, randomly shaken supercells, in r²SCAN and in PBEsol. HSE06 has no fit of its own. It takes r²SCAN's, with the third order multiplied by 1.04, the ratio of the two methods' cubic forces in one shaken supercell.", "The conductivity is the lattice's alone, with three-phonon, four-phonon and natural isotope scattering, and is a mean over directions unless one is named. Relaxation times were summed over a mesh of 29,791 wavevectors, except in the three lowest branches, which our own script summed over 6,000 distinct ones that crowd towards Γ. There the three- and four-phonon rates are interpolated, with the three-phonon ones near Γ calculated on meshes two and four times as fine. For longer waves than were calculated, both are taken to fall as the square of the frequency. What the full solution of the Boltzmann equation adds to the relaxation times' result was taken from a mesh of 9,261 wavevectors, and the tunnelling between branches was added."], "known_error": "This method missed our pass mark against measurements at 300 K. For 11 impurities that give few free carriers, r²SCAN's added thermal resistivity is typically off by a factor of 1.6, either way, where the mark was 1.5. The worst three are off by 2.5 to 3, and the conductivity itself typically by 22%. Of 21 pairs of their samples that differ clearly, 15 are in the right order. A twelfth impurity gave no result. It's much worse for dopants that give free carriers. For five in Si, 3C-SiC and GaN, the measured added resistivity is typically four times r²SCAN's, and can be far more, probably because the carriers' own scattering is left out. So these values aren't those of a crystal with that many free carriers. The change in the force constants is cut off beyond the nearest atoms, in every method alike. Against r²SCAN's own forces for a frozen sound wave, on ten dopants, that put the bonds' part of the scattering off by about 10% in the middle of the acoustic band, and by a typical factor of 1.5 (2.7 at worst) at the lowest frequencies tested, either way. Against published calculations of 12 defects, r²SCAN's added resistivity is within 40% for nine. For three shallow dopants it's about two to four times smaller than theirs, which we haven't explained."}, "results": {"r²SCAN": {"mean_conductivity_at_300_K_without_free_carriers_W_per_m_K": {"pure": 62.6, "1e17 per cm³": 62.1, "1e18 per cm³": 58.5, "1e19 per cm³": 42.4, "1e20 per cm³": 16.9, "1e21 per cm³": 5.32}, "defects_per_cm3_that_lower_it_by": {"a tenth": 1.7e+18, "half": 2.5e+19}, "with_1e20_defects_per_cm3": {"fall_at_300_K_percent": 73, "added_thermal_resistivity_at_300_K_m_K_per_kW": 43, "conductivity_at_300_K_with_part_of_the_scattering_W_per_m_K": {"the change of mass alone": 61.9, "the change of the bonds alone": 16.8}, "other_conductivities_W_per_m_K": {"at 200 K": {"pure": 104, "with_defects": 21.8}, "at 400 K": {"pure": 42.9, "with_defects": 14.1}, "at 600 K": {"pure": 25.1, "with_defects": 10.8}, "with boundaries that limit free paths to 20 nm, at 300 K": {"pure": 6.33, "with_defects": 3.86}, "with boundaries that limit free paths to 100 nm, at 300 K": {"pure": 17.9, "with_defects": 7.04}, "with boundaries that limit free paths to 1000 nm, at 300 K": {"pure": 42.6, "with_defects": 10.9}}, "below_which_half_of_the_heat_is_carried_by_relaxation_times_at_300_K": {"frequency_THz": {"pure": 1.9}, "free_path_nm": {"pure": 350}}, "mean_scattering_rates_of_phonons_at_300_K_per_ns": {"0.5 THz": {"by_the_defects": 0.32, "by_their_mass_alone": 7.3e-05, "by_their_bonds_alone": 0.32, "in_the_pure_crystal": 1.5}, "1 THz": {"by_the_defects": 38, "by_their_mass_alone": 0.0014, "by_their_bonds_alone": 46, "in_the_pure_crystal": 2.8}, "1.5 THz": {"by_the_defects": 80, "by_their_mass_alone": 0.014, "by_their_bonds_alone": 79, "in_the_pure_crystal": 8.6}, "2 THz": {"by_the_defects": 90, "by_their_mass_alone": 0.078, "by_their_bonds_alone": 90, "in_the_pure_crystal": 19}, "3 THz": {"by_the_defects": 67, "by_their_mass_alone": 0.098, "by_their_bonds_alone": 68, "in_the_pure_crystal": 14}}}, "lowest_resonance": {"frequency_THz": 1.2}, "the_guest's_neighbours": [{"to": "4 Sb", "distance_Å": 2.84, "stretching_constant_eV_per_Å2": 3.2}], "Al's_neighbours_in_the_pure_crystal": [{"to": "4 Sb", "distance_Å": 2.68, "stretching_constant_eV_per_Å2": 5.0}], "principal_stiffnesses_against_moving_that_atom_alone_eV_per_Å2": {"Na": [4.0, 4.0, 4.1], "Al in the pure crystal": [8.2, 8.2, 8.2]}}, "PBEsol": {"mean_conductivity_at_300_K_without_free_carriers_W_per_m_K": {"pure": 40.7, "1e17 per cm³": 40.1, "1e18 per cm³": 37.3, "1e19 per cm³": 28.0, "1e20 per cm³": 12.4, "1e21 per cm³": 3.78}, "defects_per_cm3_that_lower_it_by": {"a tenth": 1.3e+18, "half": 3.1e+19}, "with_1e20_defects_per_cm3": {"fall_at_300_K_percent": 70, "added_thermal_resistivity_at_300_K_m_K_per_kW": 56, "conductivity_at_300_K_with_part_of_the_scattering_W_per_m_K": {"the change of mass alone": 40.4, "the change of the bonds alone": 12.4}, "other_conductivities_W_per_m_K": {"at 200 K": {"pure": 68.7, "with_defects": 15.9}, "at 400 K": {"pure": 28.0, "with_defects": 10.3}, "at 600 K": {"pure": 16.6, "with_defects": 7.7}, "with boundaries that limit free paths to 20 nm, at 300 K": {"pure": 5.02, "with_defects": 3.23}, "with boundaries that limit free paths to 100 nm, at 300 K": {"pure": 12.2, "with_defects": 5.62}, "with boundaries that limit free paths to 1000 nm, at 300 K": {"pure": 25.9, "with_defects": 8.26}}, "below_which_half_of_the_heat_is_carried_by_relaxation_times_at_300_K": {"frequency_THz": {"pure": 1.3}, "free_path_nm": {"pure": 400}}, "mean_scattering_rates_of_phonons_at_300_K_per_ns": {"0.5 THz": {"by_the_defects": 1.2, "by_their_mass_alone": 9.1e-05, "by_their_bonds_alone": 1.2, "in_the_pure_crystal": 1.7}, "1 THz": {"by_their_mass_alone": 0.002, "in_the_pure_crystal": 3.1}, "1.5 THz": {"by_the_defects": 110, "by_their_mass_alone": 0.029, "by_their_bonds_alone": 110, "in_the_pure_crystal": 17}, "2 THz": {"by_the_defects": 77, "by_their_mass_alone": 0.11, "by_their_bonds_alone": 77, "in_the_pure_crystal": 35}, "3 THz": {"by_the_defects": 82, "by_their_mass_alone": 0.045, "by_their_bonds_alone": 82, "in_the_pure_crystal": 35}}}, "lowest_resonance": {"frequency_THz": 0.78}, "the_guest's_neighbours": [{"to": "4 Sb", "distance_Å": 2.81, "stretching_constant_eV_per_Å2": 3.3}], "Al's_neighbours_in_the_pure_crystal": [{"to": "4 Sb", "distance_Å": 2.67, "stretching_constant_eV_per_Å2": 5.0}], "principal_stiffnesses_against_moving_that_atom_alone_eV_per_Å2": {"Na": [3.7, 3.9, 4.0], "Al in the pure crystal": [7.9, 7.9, 7.9]}}}, "structure": {"host": {"cell_in_Å": {"r²SCAN": {"a": 6.184}, "PBEsol": {"a": 6.169}}, "sites_in_r²SCAN": [["Al", "4a", 0.0, 0.0, 0.0], ["Sb", "4c", 0.25, 0.25, 0.25]], "starting_structure": "a measured one from the Crystallography Open Database"}, "the_guest's_place_in_r²SCAN_as_fractions_of_the_cell": [0.997, 0.002, 0.0], "nearby_atoms_in_r²SCAN_in_Å_from_the_guest_with_x_along_a_and_y_in_the_plane_of_a_and_b": [["Na", 0.0, 0.0, 0.0], ["Sb", -1.62, 1.63, -1.65], ["Sb", 1.66, 1.62, 1.64], ["Sb", -1.62, -1.65, 1.64], ["Sb", 1.65, -1.64, -1.63], ["Al", -3.09, 3.1, -0.06], ["Al", -3.08, -3.11, 0.05], ["Al", -3.09, 0.04, -3.11], ["Al", -3.09, -0.06, 3.1], ["Al", 0.08, 3.09, 3.11], ["Al", -0.03, 3.1, -3.11], ["Al", 3.13, 3.09, 0.06], ["Al", -0.03, -3.11, 3.11], ["Al", 0.08, -3.11, -3.1], ["Al", 3.13, -0.07, -3.1], ["Al", 3.13, 0.04, 3.1], ["Al", 3.13, -3.11, -0.06]]}, "notes": {"on all the methods": ["These values are for this defect alone, spread at random, with no clusters or precipitates. The higher concentrations may be far more than the crystal can dissolve.", "A charged defect comes with free carriers or with other defects that balance its charge, and their own scattering is left out, as is any heat that carriers conduct. For a shallow dopant, the free carriers can scatter more than the dopant does.", "The charge's pull on the ions is included only within the supercell. In 16 tests in r²SCAN, carrying it on to 11 Å by Coulomb's law typically raised the added resistivity by about 10% (from −4 to +21%), so it's probably a little low here, unless other charges screen that pull. The rates at the lowest frequencies typically rose by half, and at most nearly threefold, while some others fell. In 56 more tests it moved the lowest resonance by over 10% in about a tenth, and at most by a factor of two.", "Spin–orbit coupling is left out.", "In r²SCAN, the added resistivity at 1e20 per cm³ changes by 1.3% without the finest mesh of wavevectors, by relaxation times, and by 12% if the second neighbours' own force constants come from the strain alone.", "The pure crystal's own force constants and scattering rates were calculated once beforehand, in 218 core-hours, which the runs below leave out.", "VASP prints its BRMIX warning once in a charged cell's first, rough run, since that starts from neutral atoms' density. That one is harmless."], "on PBEsol": ["The guest is held so loosely that it would move by 0.25 Å (root mean square) along its softest direction at 300 K, against 0.11 Å in the pure crystal. Harmonic force constants describe that poorly, so these values are rough.", "Left free, it lost some of the symmetry of r²SCAN's structure in the small supercell, but gained only 1 meV by that. The single k-point lacks that symmetry too and is the likely cause, so it was relaxed again with the symmetry held, and that is the structure used."]}, "run_times": ["r²SCAN relaxation in VASP, 6 runs (64 to 216 atoms): 448 to 2,564 s each on 32 vCPUs (AMD EPYC, Intel Xeon).", "r²SCAN relaxation in VASP (64 atoms): 287 s on 16 vCPUs (AMD EPYC).", "r²SCAN force constants in VASP (64 atoms): 1,537 s on 16 vCPUs (Intel Xeon).", "the change in the force constants, and the supercell's stability, 4 runs: 1 to 3 s each on 4 vCPUs (AMD EPYC, Intel Xeon).", "r²SCAN force constants in VASP, 3 runs (216 atoms): 1,310 to 2,829 s each on 32 vCPUs (AMD EPYC).", "the T-matrix, and the Boltzmann equation in phono3py, 3 runs: 294 to 450 s each on 16 vCPUs (AMD EPYC, Intel Xeon).", "the scattering's phase shifts, for any resonances, 3 runs: 90 to 105 s each on 16 vCPUs (AMD EPYC).", "HSE06 relaxation in VASP (64 atoms): 515 s on 16 vCPUs (Intel Xeon).", "HSE06 force constants in VASP (64 atoms): 2,188 s on 16 vCPUs (AMD EPYC).", "PBEsol relaxation in VASP, 2 runs (64 atoms): 142 to 240 s each on 16 vCPUs (AMD EPYC, Intel Xeon).", "PBEsol force constants in VASP (64 atoms): 254 s on 16 vCPUs (Intel Xeon)."]}